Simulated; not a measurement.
{"formula": "Ti3Rh4Sn", "space_group": "Pmma", "property": "Mössbauer parameters", "of": {"nucleus": "119Sn"}, "method": {"name": "r²SCAN", "program": "dft", "known_error": "In our tests its isomer shifts missed 27 measured ones by 0.12 mm/s on average, and its splittings were typically a quarter off, and too large for tin(II)."}, "notes": ["The parameters are for atoms at rest. Velocities are for the γ ray of 23.87 keV. The splitting has the sign of eQVzz, for the excited level's tabulated quadrupole moment Q of −132 mb (Stone, IAEA, INDC(NDS)-0833, 2021).", "The hyperfine field rests on the calculated magnetic order, leaves out its orbital and dipolar parts, and isn't given as a value. At Sb in Pd₂MnSb it was 15% too large (Phys. Rev. C 13, OSTI 7362589).", "The isomer shift is against CaSnO₃ or SnO₂, from the density at the nucleus by a straight line that is fitted to the measured shifts of 27 sites. How well it ranks similar crystals hasn't been tested.", "Spin–orbit coupling is left out, which can move the gradients at and beside Sn. In our tests it moved some heavy elements' by next to nothing, and Bi's in Bi₂Se₃ by over half.", "The gradients are those of the magnetic state, whose order, uneven filling of the orbitals or slight distortion can give a site a gradient or an asymmetry that the structure's symmetry forbids.", "Where the asymmetry is near 1, the signs and Vzz's axis say little."], "caution": "The crystal's structure or ground state is in some doubt; see the notes after the results.", "values": {"sites": {"Sn": {"isomer_shift_mm_per_s": 1.3, "quadrupole_splitting_mm_per_s": 0.18, "Vzz_1e21_V_per_m2": -1.95, "asymmetry": 0.82, "Vzz_axis": "along a", "contact_hyperfine_field_T": null}}}, "structure": {"cell": {"a": 8.998, "b": 5.863, "c": 4.617}, "sites": [["Ti", "2a", 0, 0, 0], ["Ti", "2e", 0.25, 0, 0.446], ["Ti", "2f", 0.25, 0.5, 0.4398], ["Rh", "4h", 0, 0.2401, 0.5], ["Rh", "4k", 0.25, 0.2437, 0.9166], ["Sn", "2b", 0, 0.5, 0]], "relaxed_in": "r²SCAN", "starting_structure": "a calculated one from the Alexandria database"}, "ground_state": {"method": "r²SCAN", "program": "dft", "energy_above_hull_meV_per_atom": 45, "magnetic_order": "antiferromagnetic", "kind_of_order_is_decided_in_this_method": false}, "notes_on_the_results": {"notes": ["At Sn the calculation gives a contact hyperfine field of size 0.5 T.", "By Löwdin's projections, Sn's valence shell holds 1.32 s and 3.08 p electrons, of which the p orbital along the axis of Vzz holds 1.05 electrons, and the two across it 1.02 each on average. These counts move charge from anions to cations, so they compare only between sites with like neighbours, and to about 0.03 electron. In our tests an imbalance of under 0.2 electron followed the gradient poorly. In a few test crystals an s electron was worth about +3.6 mm/s of shift, and a p electron −0.4.", "The remaining notes are on the crystal's structure and ground state.", "The magnetic order is undecided, since the lowest states are too close to rank with confidence. Only some starts reach its moments, and DFT often gives such a metal moments that the real one lacks, so this one's may not be real."]}, "run_times": {"this_property": ["r²SCAN single point with electric field gradients, 2 runs (32 atoms, spin-polarised): 2.0 min (120 k-points) and 3.3 min (192 k-points) on 16 vCPUs (Intel Xeon).", "r²SCAN single point (32 atoms, 180 k-points, spin-polarised): 99 s on 16 vCPUs (AMD EPYC).", "Together these used 1.9 vCPU-hours."]}}